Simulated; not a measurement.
{"step": "SiH3CH3* → CH3* + SiH3*", "covered_by": "O*, 13 in the cell, or 13.4 a nm²", "face": "CsCl-type RuSi(110)", "about": "Part of a network of reactions for the thermal atomic layer deposition of RuSi on itself. The slab was cut from the crystal at rev-vdW-DF2's lattice (a = 2.931 Å), and is 6.3 Å thick, with its lowest 50% of atoms held and Ru and Si outermost. In rev-vdW-DF2 it had the lowest surface energy of 8 endings of 5 low-index faces that aren't polar, each in its smallest cell, at chemical potentials midway between those of the film's equilibria with its two neighbouring solids. In rev-vdW-DF2's tests of this slab with Cl, CO and an adatom, a finer k-mesh than the energies' moved an energy of adsorption by up to 0.03 eV (1.5%), a wider cell (where the site was the same) by 0.02 eV (1.1%), and more held layers by 0.04 eV (2.2%), where the percentages are of those energies' mean size. The film is taken to be this form of the crystal, though it may grow in another, or be amorphous.", "method": "Plane-wave PAW DFT in our DFT code. rev-vdW-DF2 made the structures and vibrations, from starts that learned potentials proposed, and r²SCAN+rVV10, optB88-vdW and RPBE are single points on those structures. optB88-vdW is close kin to rev-vdW-DF2, so their agreement shows little. RPBE has no dispersion, so it binds large fragments too weakly, to the slab and to each other. A star marks what is adsorbed. Energies are electronic, with no zero-point energy unless they say so. PET-MAD ran with D3 dispersion. The slab is Ru32Si32, with its lowest 32 atoms held, in a cell of 0.97 nm² by 25 Å, with a dipole correction. Its k-mesh is 2×2 shifted for structures and 3×3 for energies, which are extrapolated from a Gaussian smearing of 0.2 eV. Each energy had a search for lower electronic states. rev-vdW-DF2's also tested for a magnet, and the other methods have spin only where it found one. In a bond or a structure the slab's atoms are marked (s) and the layer's (l), and z is from the slab's highest atom under the layer alone. Atoms count as bonded within 1.22 times the sum of their covalent radii plus 0.1 Å, and hollows of different stacking aren't told apart. Wavenumbers are with the slab held still, so by the reduced mass the stretch of a bond to one of its atoms is too low, by up to about half where that atom is much the lighter. The layer is held still too, so the stretch of a heavy atom's bond to one of its light atoms can be several times too low. The layer's copies are spectators, and whatever the equation names is added to them. Every structure has that same count, which stay whole on the slab but are arranged anew, and its energy is taken against the layer alone, as its own search arranged it, which needn't be the lowest way. What is added can squeeze the spectators into the rest of a small cell, which can cost more than on a wide face at this coverage. Only a metal atom that is added, bare or in a complex, may bond to spectators, and not if one of its ligands is their like. Any other bond to one counts as another species, and so as another step. Whether such a layer would form, or last at a process's temperature, isn't tested here. Each reactant and product is at its lowest found, in a cell of its own with the whole layer. But SiH3CH3* was sought by landing the free molecule, so a lower form may lie behind a barrier. A path may pass through such a form, and the values still count from the given one.", "the_layer_alone_in_rev-vdW-DF2": {"copies_by_their_bonds": {"O to 2 Ru and 1 Si": 5, "O to 2 Si": 5, "O to 1 Ru and 2 Si": 2, "O to 1 Ru and 1 Si": 1}, "copies_under_a_slab_atom": 1, "it_rebuilds_the_face": "It moves atoms of the slab by up to about 1.5 Å."}, "search": "The learned potential PET-MAD began 18 scans and 40 guesses with the bonds half made, tried tops in 112 further arrangements of the spectators, and refined the lowest. DFT tried 1 of its lowest paths, and a lower one may exist. Moves between sites, of the spectators too, are taken to be faster than the step.", "known_errors": ["Against 15 barriers of small molecules on Ru, Rh, Ir and NiAl, derived from measurements (three are those of functionals that match molecular beams, one of them RPBE), the mean absolute error was 0.41 eV (46% of the mean size) in rev-vdW-DF2, 0.50 (55%) in r²SCAN+rVV10, 0.35 (39%) in optB88-vdW and 0.16 (18%) in RPBE. On average rev-vdW-DF2 put the 7 from the gas 0.56 eV (77%) too low, the 5 splittings on the surface 0.29 eV (31%) too low and the 3 recombinations 0.28 eV (22%) too high. In rev-vdW-DF2, 29 differences between them of over 0.2 eV (0.87 on average) were 58% off, and 86% had the right sign. So rev-vdW-DF2 missed our pass mark (0.2 eV and 25%, with differences under 50% off and 85% right in sign). RPBE met it. Trends between faces are barely tested. No measured case had a halogen, a precursor or a large ligand, or was on Mo or a silicide.", "That check is of clean faces. Among spectators only two values were checked, water's binding among O on Ru and CO's barrier to burning among O on Rh (with 0.44 of a layer, against the measured 0.5), and the mean absolute error was 0.18 eV (20% of the mean size) in rev-vdW-DF2, 0.33 (37%) in r²SCAN+rVV10, 0.18 (21%) in optB88-vdW and 0.27 (30%) in RPBE. These are too few for a pass.", "A lower arrangement may exist. A fragment that is no step's reactant has seldom had such a start.", "Of 161 random states and tops on covered faces, a search twice as long from another seed found one lower by over 0.1 eV for 29 (18%), by 1.12 eV at most, and only a higher one for 25. It found one for 1 of the 2 that had none.", "In 14 random cases with no spin in the narrower cells, VASP's r²SCAN+rVV10 gave the saddles' heights over their two ends within 0.008 eV of this program's on average (1.0% of their mean size), and 0.04 eV at worst."], "outcome": "The top is a saddle that was converged on DFT's forces, with a negative curvature along its mode. DFT relaxations from its two sides gave the structures before and after it. Those could stop at 0.05 eV/Å, so either may be a shelf and no true minimum.", "top_above_the_free_molecule_eV": {"covered": {"r²SCAN+rVV10": 2.38, "optB88-vdW": 2.41, "RPBE": 3.64, "signs": "agree"}, "clean": {"rev-vdW-DF2": -0.26, "r²SCAN+rVV10": -0.41, "optB88-vdW": -0.11, "RPBE": 0.6}}, "top_above_the_products_eV": {"covered": {"r²SCAN+rVV10": 3.1, "optB88-vdW": 3.15, "RPBE": 3.29}, "clean": {"rev-vdW-DF2": 0.7, "r²SCAN+rVV10": 0.64, "optB88-vdW": 0.72, "RPBE": 0.71}}, "rise_of_the_top_from_the_clean_face_eV": {"r²SCAN+rVV10": 2.79, "optB88-vdW": 2.52, "RPBE": 3.03, "signs": "agree"}, "rates": {"about": "By transition-state theory, at kT/h over the highest in free energy of the top and the two sides, with no tunnelling, diffusion or count of equivalent paths. Where two fragments meet, a constant is per site, and is to be multiplied by both coverages. The adsorbate's atoms vibrate harmonically on a rigid slab, with imaginary modes and those under 50 cm⁻¹ raised to that, which understates the entropy of what is loosely bound. They leave out the layer's own vibrations and the entropy of its arrangements. The reactants apart have no energy here, so no rise to them is counted.", "°C": [200, 300, 400], "backward": {"rev-vdW-DF2_zero_point_change_to_the_top_eV": 0.01, "rev-vdW-DF2_prefactor_over_the_top_at_300_°C_per_s": "1.8e+12", "log10_rate_constant_per_s": {"rev-vdW-DF2": [-17.6, -12.4, -8.8], "r²SCAN+rVV10": [-20.8, -15.0, -11.0], "optB88-vdW": [-21.4, -15.5, -11.4], "RPBE": [-22.8, -16.7, -12.4], "range": [5.2, 4.3, 3.6], "range_without_RPBE": [3.8, 3.1, 2.6]}}}, "in_rev-vdW-DF2": {"apart": {"CH3*": "C to 1 Si", "SiH3*": "Si to 1 Si"}, "along_the_path": {"before": {"eV_against_the_top_on_the_structures_mesh": -1.83, "parting_C1–Si5_Å": 1.86, "bonded": "no bond to the slab"}, "top": {"eV_against_the_top_on_the_structures_mesh": 0.0, "parting_C1–Si5_Å": 2.4, "bonded": "C to 1 Si; Si to 1 Si"}, "after": {"eV_against_the_top_on_the_structures_mesh": -1.1, "parting_C1–Si5_Å": 3.03, "bonded": "C to 1 Si; Si to 1 Ru and 1 Si"}}, "at_the_top": {"bonds_to_the_slab_Å": {"C1–Si(s)": [2.04], "Si5–Si(s)": [2.63]}, "own_bonds_Å": {"C1–H2": 1.11, "C1–H3": 1.1, "C1–H4": 1.1, "C1–Si5": 2.4, "Si5–H6": 1.49, "Si5–H7": 1.48, "Si5–H8": 1.49}, "bader_charge_e": -0.06, "bader_charges_e": {"C1": -0.72, "H2": 0.08, "H3": 0.05, "H4": 0.04, "Si5": 2.33, "H6": -0.64, "H7": -0.6, "H8": -0.61}, "work_function_eV": {"the_layer_alone": 5.73, "with_it": 5.0}, "wavenumbers_cm-1": "283i 68 118 167 182 244 348 393 525 641 681 758 851 890 1022 1207 1381 1395 2156 2176 2227 2911 3001 3066", "to_the_nearest_spectators_Å": ["H7–O(l) 2.13", "C1–O(l) 2.68", "C1–O(l) 2.69"], "structure_Å": "C1 0.00 0.00 1.98; H2 1.05 0.17 1.67; H3 -0.10 -1.07 2.20; H4 -0.15 0.62 2.87; Si5 -2.39 0.21 1.97; H6 -2.07 -0.29 3.34; H7 -3.51 -0.65 1.50; H8 -2.60 1.68 2.01; Si(s) -0.57 0.63 0.13; O(l) -4.27 -0.53 -0.48; O(l) 0.02 2.23 0.48; O(l) 0.70 -0.19 -0.61"}}, "notes": ["In rev-vdW-DF2 the reactant's state has a rearranged layer and slab, which by themselves lie 1.13 eV below those against which the top is taken. The path wasn't joined to it, so no energy or rate is taken from that state."], "doubts": ["Some of these results are doubtful; see the notes after them."], "notes_on_the_results": {"doubts": ["CH3*, with the layer, moves an atom of the slab by about 2.07 Å, so it doesn't simply lie on the face as that was cut.", "In rev-vdW-DF2 2 of 4 starts of CH3* didn't stay as they were. The lowest of those moved an atom of the surface by 2.4 Å, 0.70 eV below the given state, which may be short-lived.", "SiH3*, with the layer, moves an atom of the slab by about 2.04 Å, so it doesn't simply lie on the face as that was cut.", "The top, with the layer, moves an atom of the slab by about 1.71 Å, so it doesn't simply lie on the face as that was cut."]}, "run_times": ["a search for a fragment's layers with the learned potential PET-MAD (84 atoms): 2,364 s on 16 vCPUs (AMD EPYC).", "anneals by molecular dynamics, and relaxations with a learned potential, and not DFT (77 atoms): 100 s on one shared H100.", "relaxations with a learned potential, and not DFT (77 atoms): 2 s on one shared H100.", "rev-vdW-DF2 relaxation of a slab in our DFT code, 5 runs (77 atoms): 63 to 101 s each on 16 vCPUs (AMD EPYC, Intel Xeon).", "rev-vdW-DF2 single point on a slab in our DFT code, with a search for lower electronic states, 4 runs (77 to 85 atoms): 57 to 746 s each on 16 vCPUs (AMD EPYC, Intel Xeon).", "a search for a fragment's poses with the learned potential PET-MAD (72 atoms): 350 s on 16 vCPUs (AMD EPYC).", "a search for a step's saddles with the learned potential PET-MAD, 2 runs (72 to 85 atoms): 1,031 to 1,755 s each on 16 vCPUs (AMD EPYC).", "a search for a fragment's poses among spectators with the learned potential PET-MAD (85 atoms): 1,155 s on 16 vCPUs (Intel Xeon).", "rev-vdW-DF2 search for a saddle and its ends in our DFT code, with the learned potential PET-MAD choosing the steps (85 atoms): 771 s on 16 vCPUs (Intel Xeon).", "r²SCAN+rVV10 single point on a slab in our DFT code, with a search for lower electronic states, 2 runs (77 to 85 atoms): 104 to 197 s each on 16 vCPUs (AMD EPYC, Intel Xeon).", "optB88-vdW single point on a slab in our DFT code, with a search for lower electronic states, 2 runs (77 to 85 atoms): 34 to 47 s each on 16 vCPUs (AMD EPYC, Intel Xeon).", "RPBE single point on a slab in our DFT code, with a search for lower electronic states, 2 runs (77 to 85 atoms): 25 to 49 s each on 16 vCPUs (AMD EPYC, Intel Xeon).", "rev-vdW-DF2 force constants of an adsorbate by finite differences in our DFT code, 2 runs (85 atoms): 281 to 317 s each on 16 vCPUs (AMD EPYC, Intel Xeon)."]}